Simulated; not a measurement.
{"formula": "Zr2CSb", "space_group": "R-3m", "property": "Mössbauer parameters", "of": {"nucleus": "121Sb"}, "method": {"name": "r²SCAN", "program": "dft", "known_error": "In our tests its isomer shifts missed 16 measured ones by 0.5 mm/s on average, and its quadrupole couplings missed 83 measured ones of various elements, three of them Sb's, by 10% in the median."}, "notes": ["The parameters are for atoms at rest. Velocities are for the γ ray of 37.13 keV. The coupling is eQVzz, for the ground level's tabulated quadrupole moment Q of −543 mb (Stone, IAEA, INDC(NDS)-0833, 2021).", "The isomer shift is against InSb, from the density at the nucleus by a straight line that is fitted to the measured shifts of 16 sites. In our tests that line put InSb itself at +0.47 mm/s, and not at zero. How well it ranks similar crystals hasn't been tested.", "Spin–orbit coupling is left out, which can move the gradients at and beside Sb. In our tests it moved some heavy elements' by next to nothing, and Bi's in Bi₂Se₃ by over half."], "values": {"sites": {"Sb": {"isomer_shift_mm_per_s": 0.2, "quadrupole_coupling_mm_per_s": 9.43, "Vzz_1e21_V_per_m2": -21.5, "asymmetry": 0, "Vzz_axis": "along c"}}}, "structure": {"cell": {"a": 3.472, "c": 21.004}, "sites": [["Zr", "6c", 0, 0, 0.2764], ["C", "3a", 0, 0, 0], ["Sb", "3b", 0, 0, 0.5]], "relaxed_in": "r²SCAN", "starting_structure": "a calculated one from the Alexandria database"}, "ground_state": {"method": "r²SCAN", "program": "dft", "energy_above_hull_meV_per_atom": 84, "magnetic_order": "none"}, "notes_on_the_results": {"notes": ["By Löwdin's projections, Sb's valence shell holds 1.61 s and 3.67 p electrons, of which the p orbital along the axis of Vzz holds 1.37 electrons, and the two across it 1.15 each on average. These counts move charge from anions to cations, so they compare only between sites with like neighbours, and to about 0.03 electron. In our tests such counts followed large changes of a gradient, but not always those of about 10%. In a few test crystals an s electron was worth about −19 mm/s of shift, and a p electron +1.", "The remaining notes are on the crystal's structure and ground state.", "Another structure of this formula, one from Alexandria in space group P6_3/mmc, lies 70 meV per atom below the crystal."]}, "run_times": {"this_property": ["r²SCAN single point with electric field gradients (4 atoms, 16,384 k-points): 12 s on 16 vCPUs (Intel Xeon).", "r²SCAN single point with electric field gradients (4 atoms, 5,776 k-points): 33 s on 4 vCPUs (Intel Xeon).", "r²SCAN single point (4 atoms, 3,200 k-points): 23 s on 4 vCPUs (Intel Xeon).", "Together these used 6.9 vCPU-minutes."]}}